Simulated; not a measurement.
{"formula": "TaN", "space_group": "P-6m2", "property": "dilute substitutional solute", "of": {"solute": "Sr", "on_the_site_of": "Ta"}, "method": {"name": "r²SCAN supercell, relaxed in a fixed cell and corrected for its strain", "program": "dft", "known_error": "In pure non-magnetic metals, plain r²SCAN missed 22 measured heats of solution by 0.13 eV on average and up to 0.5, 32 changes of volume by 0.6 Å³ and up to 3.8, with transition metals' the worst, and 18 bindings with a vacancy by 0.07 eV and up to 0.2, and all three heats at saturation were 0.3 to 0.7 eV too high; no compound was checked."}, "notes": ["One atom of Sr took the place of one of Ta in a supercell of 64 atoms that repeats every 9.7 Å, and the atoms were relaxed in the fixed cell.", "No site between the atoms was calculated. Each relaxation kept its starting symmetry, so a lower form with less would have been missed. Zero-point motion and the entropy of vibrations are left out.", "The values leave out spin–orbit coupling.", "The remaining notes are on the crystal's structure and ground state.", "A real form can lie above another if it is made at high pressure or temperature. DFT can also misrank two forms, as r²SCAN puts rutile above anatase, and hcp Co above bcc."], "caution": "Some of these results are doubtful; see the notes after them.", "structure": {"cell": {"a": 2.936, "c": 2.885}, "sites": [["Ta", "1a", 0, 0, 0], ["N", "1d", "1/3", "2/3", 0.5]], "relaxed_in": "r²SCAN", "starting_structure": "a measured one from the Crystallography Open Database"}, "values": {"replaces": "Ta", "heat_of_solution_from_its_element_eV": 3.79, "chemical_potential_of_the_replaced_atom_for_that_heat_from_its_element_eV": -1.59, "heat_of_solution_at_saturation_eV": 5.44, "change_of_volume_Å3_per_solute_atom": 8.6, "strongest_binding_with_a_neighbouring_vacancy_that_is_not_rare_at_that_chemical_potential_eV": 1.24, "that_vacancy_is_of": "Ta"}, "ground_state": {"method": "r²SCAN", "program": "dft", "energy_above_hull_meV_per_atom": 22, "magnetic_order": "none"}, "notes_on_the_results": {"notes": ["Its heat of solution on Ta is 3.79 eV, counted from fcc Sr (space group Fm-3m, ferromagnetic in r²SCAN, unlike the real metal; the moments lower it by about 8 meV per atom). That is for the growth of the host that favours the solute most, with a chemical potential, counted from the element at 0 K, of −1.59 eV for Ta, in equilibrium with solid Ta₃N₅ from the Materials Project. At saturation the heat on Ta is 5.44 eV, with chemical potentials, counted from the elements at 0 K, of −0.49 eV for Sr and −0.43 eV for Ta, in equilibrium with solid Sr₂TaN₃ from the Materials Project. The higher that is, the less dissolves there. The other elements' sites weren't calculated, and may be cheaper.", "Relaxing moves the nearest atoms: 6 N by 0.15 Å outwards on average. By the cell's stress and the host's bulk modulus, each atom of Sr would swell the crystal by 8.6 Å³, or 80% of a mean atom's volume. For the fixed cell's strain, 0.08 eV has been taken off its energy there. For so large a misfit, larger cells changed the heats by up to 0.2 eV in our tests. The Sr itself has next to no moment. The cell has a net moment of 2.40 μB. The host's largest moments, up to 0.11 μB, are on 6 Ta at 2.9 Å from the solute's site. The heat is that of this magnetic state, though a real metal may screen such moments, and the functional may overstate them.", "Its binding energy with a vacancy of Ta at 2.88 Å is 1.24 eV, so they attract. There the Sr, which is on Ta, moves 0.37 Å towards the empty site. With other neighbours it is 1.25 eV for N at 2.23 Å and 1.16 eV for Ta at 2.94 Å. Each is counted from the solute and the vacancy in cells of their own, with every cell corrected for its strain. A lone vacancy takes 2.11 eV on Ta and 4.17 eV on N, in the growth for which the heat of solution is given. A kind that takes over 0.3 eV more than the cheapest is rare, and its binding doesn't count.", "With the vacancy, the cell has a net moment of 1.4 μB, which the real crystal may lack, and the binding energy is that of this magnetic state.", "The remaining notes are on the crystal's structure and ground state.", "The crystal lies 22 meV per atom above another structure of this formula, a measured one (COD 2106407) in space group P-62m."]}, "run_times": {"this_property": ["Choice of a supercell: 3 s on 16 vCPUs (Intel Xeon).", "r²SCAN single point, 4 runs: from 11 s (2 atoms, 6,912 k-points) to 3.4 min (64 atoms, 3×3×3 k-mesh, spin-polarised) on 4 vCPUs (Intel Xeon), summing to 4.0 min.", "r²SCAN single point, 11 runs: from 62 s (63 atoms, 3×3×3 k-mesh, spin-polarised) to 14 min (63 atoms, 6×6×6 k-mesh, spin-polarised) on 16 vCPUs, summing to 58 min.", "r²SCAN relaxation in a fixed cell (64 atoms, 3×3×3 k-mesh, 5 steps): 2.8 min on 4 vCPUs (Intel Xeon Platinum 8488C).", "r²SCAN relaxation in a fixed cell, 2 runs (64 atoms, 3×3×3 k-mesh, 4 steps): 4 s and 5 s (spin-polarised) on one H100 GPU.", "r²SCAN relaxation in a fixed cell, 14 runs (3×3×3 k-mesh): from 36 s (64 atoms, 4 steps) to 3.1 min (63 atoms, spin-polarised, 5 steps) on 16 vCPUs (AMD EPYC), summing to 18 min.", "Together these used 21 vCPU-hours and 9 s of an H100.", "Its runs, timed or not, include those on the perfect crystal, but not any shared ones behind its elements' energies and its competing phases."]}}